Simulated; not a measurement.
{"step": "SiH2Cl* → SiHCl* + H*", "face": "NbSi₂(10-12)", "about": "Part of a network of reactions for the thermal atomic layer deposition of NbSi2 on itself. The slab was cut from the crystal at rev-vdW-DF2's lattice (a = 4.810, c = 6.607 Å), and is 7.6 Å thick, with its lowest 52% of atoms held and Si outermost. In rev-vdW-DF2 it had the lowest surface energy, by only 1 to 3%, of 24 endings of 6 low-index faces that aren't polar, each in its smallest cell, at chemical potentials midway between those of the film's equilibria with its two neighbouring solids. In rev-vdW-DF2's tests of this slab with Cl, CO and an adatom, a finer k-mesh than the energies' moved an energy of adsorption by up to 0.006 eV (0.5%), a wider cell (where the site was the same) by 0.01 eV (1.0%), and more held layers by 0.03 eV (2.5%), where the percentages are of those energies' mean size.", "method": "Plane-wave PAW DFT in our DFT code. rev-vdW-DF2 made the structures and vibrations, from starts that learned potentials proposed, and r²SCAN+rVV10, optB88-vdW and RPBE are single points on those structures. optB88-vdW is close kin to rev-vdW-DF2, so their agreement shows little, and RPBE has no dispersion, so it binds large fragments too weakly. A star marks what is adsorbed. Each fragment is alone in its cell on a clean face, where a film that grows is crowded and rough. Energies are electronic, with no zero-point energy unless they say so. The slab is Nb27Si60, with its lowest 45 atoms held, in a cell of 1.53 nm² by 25 Å, with a dipole correction. Its k-mesh is 2×2 shifted for structures and 3×3 shifted for energies, which are extrapolated from a Gaussian smearing of 0.2 eV. Each energy had a search for lower electronic states. rev-vdW-DF2's also tested for a magnet, and the other methods have spin only where it found one. Wavenumbers are with the slab held still, so by the reduced mass the stretch of a bond to one of its atoms is too low, by up to about half where that atom is much the lighter. Reactants and products are each at their lowest found, and apart, from runs that aren't among those timed here. Atoms count as bonded within 1.22 times the sum of their covalent radii plus 0.1 Å, and hollows of different stacking aren't told apart.", "search": "The learned potential PET-MAD began 18 scans and 40 guesses with the bonds half made, and refined the lowest, which it also tried at 24 other places. Another learned potential climbed from 32 copies of the lowest tops. DFT tried 4 of the lowest paths, and a lower one may exist. Moves between sites and conformers are taken to be faster than the step. One calculator jumped between all these structures, which is the likely cause of any warning on its trajectory's energy.", "known_errors": ["Against 15 barriers of small molecules on Ru, Rh, Ir and NiAl, derived from measurements (three are those of functionals that match molecular beams, one of them RPBE), the mean absolute error was 0.41 eV (46% of the mean size) in rev-vdW-DF2, 0.50 (55%) in r²SCAN+rVV10, 0.35 (39%) in optB88-vdW and 0.16 (18%) in RPBE. On average rev-vdW-DF2 put the 7 from the gas 0.56 eV (77%) too low, the 5 splittings on the surface 0.29 eV (31%) too low and the 3 recombinations 0.28 eV (22%) too high. In rev-vdW-DF2, 29 differences between them of over 0.2 eV (0.87 on average) were 58% off, and 86% had the right sign. So rev-vdW-DF2 missed our pass mark (0.2 eV and 25%, with differences under 50% off and 85% right in sign). RPBE met it. Trends between faces are barely tested. No measured case had a halogen, a precursor or a large ligand, or was on Mo or a silicide.", "A random 162 steps were searched again on PET-MAD alone, about three times as hard and from another seed. In rev-vdW-DF2 its top was over 0.1 eV lower (about 14% of a typical barrier) in 24, and that much higher in 11. Only 10 of the lower ones were converged saddles that lead to the products, and those were at most 0.5 eV lower.", "As a test of the program alone, VASP made r²SCAN+rVV10 single points on the same structures for 1099 steps of smaller fragments without spin. Its barriers differed from our DFT code's by a mean 0.004 eV (0.6% of their mean size), and by at most 0.03."], "outcome": "The top is a saddle that was converged on DFT's forces, with a negative curvature along its mode. DFT relaxations from its two sides gave the structures before and after it. Those could stop at 0.05 eV/Å, so either may be a shelf and no true minimum.", "top_above_the_reactants_eV": {"rev-vdW-DF2": 0.13, "r²SCAN+rVV10": 0.16, "optB88-vdW": 0.16, "RPBE": 0.05, "range": "0.11 eV, 88% of their mean size (0.03 eV without RPBE)"}, "reaction_energy_eV": {"rev-vdW-DF2": -0.38, "r²SCAN+rVV10": -0.41, "optB88-vdW": -0.38, "RPBE": -0.46, "range": "0.08 eV, 20% of their mean size (0.03 eV without RPBE)", "signs": "agree"}, "rates": {"about": "By transition-state theory, at kT/h over the highest in free energy of the top and the two sides, with no tunnelling, diffusion or count of equivalent paths. Where two fragments meet, a constant is per site, and is to be multiplied by both coverages. The adsorbate's atoms vibrate harmonically on a rigid slab, with imaginary modes and those under 50 cm⁻¹ raised to that, which understates the entropy of what is loosely bound.", "°C": [200, 300, 400], "forward": {"rev-vdW-DF2_zero_point_change_to_the_top_eV": -0.07, "rev-vdW-DF2_prefactor_over_the_top_at_300_°C_per_s": "1.3e+13", "log10_rate_constant_per_s": {"rev-vdW-DF2": [12.3, 12.5, 12.7], "r²SCAN+rVV10": [12.1, 12.3, 12.5], "optB88-vdW": [12.1, 12.3, 12.5], "RPBE": [13.0, 13.1, 13.1], "range": [0.9, 0.8, 0.6], "range_without_RPBE": [0.2, 0.2, 0.2]}}, "backward": {"rev-vdW-DF2_zero_point_change_to_the_top_eV": -0.05, "rev-vdW-DF2_prefactor_over_the_top_at_300_°C_per_s": "6.4e+12", "log10_rate_constant_per_s": {"rev-vdW-DF2": [7.8, 8.7, 9.4], "r²SCAN+rVV10": [7.2, 8.2, 9.0], "optB88-vdW": [7.6, 8.5, 9.2], "RPBE": [7.7, 8.6, 9.3], "range": [0.6, 0.5, 0.4], "range_without_RPBE": [0.6, 0.5, 0.4]}}}, "in_rev-vdW-DF2": {"apart": {"SiH2Cl*": "Si to 2 Nb and 2 Si; H to 1 Nb (×2)", "H*": "H to 1 Nb and 1 Si", "SiHCl*": "Si to 2 Nb and 2 Si; H to 1 Nb"}, "along_the_path": {"before": {"eV_against_the_top_on_the_structures_mesh": -0.05, "parting_Si1–H3_Å": 1.73, "bonded": "Si to 2 Nb and 2 Si; H to 1 Nb (×2)"}, "top": {"eV_against_the_top_on_the_structures_mesh": 0.0, "parting_Si1–H3_Å": 2.02, "bonded": "Si to 2 Nb and 2 Si; H to 1 Nb (×2)"}, "after": {"eV_against_the_top_on_the_structures_mesh": -0.11, "parting_Si1–H3_Å": 2.69, "bonded": "Si to 2 Nb and 2 Si; H to 1 Nb; H to 1 Nb and 1 Si"}}, "at_the_top": {"bonds_to_the_slab_Å": {"Si1–Si(s)": [2.5, 2.65], "Si1–Nb(s)": [2.6, 2.62], "H2–Nb(s)": [1.91], "H3–Nb(s)": [1.89]}, "own_bonds_Å": {"Si1–H2": 1.73, "Si1–Cl4": 2.08}, "bader_charge_e": -0.61, "bader_charges_e": {"Si1": 1.01, "H2": -0.51, "H3": -0.39, "Cl4": -0.72}, "work_function_eV": {"clean": 4.98, "with_it": 4.99}, "d_band_centre_of_the_bonded_atoms_when_clean_eV": 0.62, "largest_move_of_a_slab_atom_Å": 0.12, "wavenumbers_cm-1": "455i 70 79 183 205 268 498 530 653 981 1417 1437", "structure_Å": "Si1 0.00 0.00 0.91; H2 0.44 1.67 0.83; H3 1.98 -0.39 1.06; Cl4 -0.23 0.06 2.97; Nb(s) 0.37 1.66 -1.08; Nb(s) 1.73 -1.18 -0.64; Si(s) -2.07 0.57 -0.38; Si(s) -0.62 -2.40 -0.05"}}, "run_times": ["a search for a fragment's poses with the learned potential PET-MAD (91 atoms): 195 s on 16 vCPUs (AMD EPYC).", "a search for a step's saddles with the learned potential PET-MAD (91 atoms): 604 s on 16 vCPUs (AMD EPYC).", "rev-vdW-DF2 search for a saddle and its ends in our DFT code, with the learned potential PET-MAD choosing the steps, 2 runs (91 atoms): 277 to 1,046 s each on 16 vCPUs (AMD EPYC).", "rev-vdW-DF2 relaxation of a slab in our DFT code (87 atoms): 33 s on 16 vCPUs (AMD EPYC).", "rev-vdW-DF2 single point on a slab in our DFT code, with a search for lower electronic states, 3 runs (87 to 91 atoms): 16 to 277 s each on 16 vCPUs (AMD EPYC).", "r²SCAN+rVV10 single point on a slab in our DFT code, with a search for lower electronic states, 2 runs (87 to 91 atoms): 89 to 148 s each on 16 vCPUs (AMD EPYC).", "optB88-vdW single point on a slab in our DFT code, with a search for lower electronic states, 2 runs (87 to 91 atoms): 48 to 64 s each on 16 vCPUs (AMD EPYC).", "RPBE single point on a slab in our DFT code, with a search for lower electronic states, 2 runs (87 to 91 atoms): 24 to 54 s each on 16 vCPUs (AMD EPYC).", "searches for saddles and their ends with a learned potential, and not DFT (91 atoms): 16 s on one shared H100.", "rev-vdW-DF2 force constants of an adsorbate by finite differences in our DFT code (91 atoms): 435 s on 16 vCPUs (AMD EPYC)."]}